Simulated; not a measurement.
{"formula": "HgPo", "space_group": "Fm-3m", "property": "plasma frequency and Fermi velocity", "method": {"name": "r²SCAN+rVV10", "program": "The DFT code and BoltzTraP2 26.3.1", "known_error": "In our tests on 28 metals, its plasma frequencies missed the measured ones by 13% in the median and were mostly too high, most of all in the magnets Fe and FeSn, at 1.7 and 2.6 times the measured."}, "notes": ["BoltzTraP2 interpolated the bands from 120 irreducible k-points. The sums over the Fermi surface are at 300 K, without spin–orbit coupling. The plasma frequency is Drude's, unscreened. All electrons are taken to have one mean free path λ, which isn't calculated. Correlations that make electrons heavier are left out.", "The remaining notes are on the crystal's structure and ground state.", "A real form can lie above another if it is made at high pressure or temperature. DFT can also misrank two forms, as r²SCAN puts rutile above anatase, and hcp Co above bcc.", "Nearly all the compounds of Po from which the hull is built are copies of like elements' compounds, so a missing competing phase is likelier than usual."], "values": {"plasma_frequency_eV": 6.98, "rms_fermi_velocity_1e5_m_per_s": 9.81, "resistivity_times_mean_free_path_1e-16_ohm_m2": 10.5}, "structure": {"cell": {"a": 6.201}, "sites": [["Hg", "4a", 0, 0, 0], ["Po", "4b", 0.5, 0.5, 0.5]], "relaxed_in": "r²SCAN+rVV10", "starting_structure": "a measured one from the Crystallography Open Database"}, "ground_state": {"method": "r²SCAN+rVV10", "program": "dft", "energy_above_hull_meV_per_atom": 56, "magnetic_order": "none"}, "notes_on_the_results": {"notes": ["On their own k-mesh, these sums have 0.58 states per eV and atom at the Fermi level.", "The remaining notes are on the crystal's structure and ground state.", "The crystal lies 56 meV per atom above another structure of this formula, one built by analogy with a form of HgTe, in space group P3_121."]}, "run_times": {"this_property": ["r²SCAN+rVV10 single point with band energies, 3 runs (2 atoms, 9×9×9 k-mesh): from 5 s (bands at 56 k-points) to 8 s (bands at 320 k-points) on 4 vCPUs (AMD EPYC), summing to 18 s.", "BoltzTraP2, band interpolation and Boltzmann transport, 2 runs (2 atoms, 3 bands): 8 s (56 irreducible k-points) and 8 s (120 irreducible k-points) on 4 vCPUs (AMD EPYC).", "Together these used 2.3 vCPU-minutes."]}}